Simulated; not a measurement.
{"formula": "Rb3NiO2", "space_group": "P4_2/mnm", "property": "lattice thermal conductivity", "of": {"temperature_K": 300}, "method": {"name": "harmonic phonons by finite displacements in r²SCAN+rVV10", "program": "Our DFT code for the forces and phonopy 4.13 for the interpolation, with our own scripts for the force constants and sums", "known_error": "In our tests of r²SCAN, 11 of 136 crystals with a measured structure had an imaginary mode, and in 7 crystals whose lowest mode was at 20i to 73i cm⁻¹, VASP's lay within 9 cm⁻¹ of it."}, "notes": ["The remaining notes are on the crystal's structure and ground state.", "Without a U, the gap in r²SCAN+rVV10 of a compound with moments on an open d shell can be several times too narrow.", "r²SCAN+rVV10 can choose the wrong magnetic order, or give one to a crystal that really has none."], "caution": "Some of these results are doubtful; see the notes after them.", "values": {"conductivity_W_per_m_K": null}, "structure": {"cell": {"a": 6.265, "c": 7.146}, "sites": [["Rb", "2a", 0, 0, 0], ["Rb", "4d", 0, 0.5, 0.25], ["Ni", "2b", 0, 0, 0.5], ["O", "4f", 0.3023, 0.3023, 0]], "relaxed_in": "r²SCAN+rVV10", "starting_structure": "a calculated one from the Materials Project"}, "ground_state": {"method": "r²SCAN+rVV10", "program": "our DFT code", "energy_above_hull_meV_per_atom": 0, "magnetic_order": "ferromagnetic", "kind_of_order_is_decided_in_this_method": false}, "notes_on_the_results": {"notes": ["No conductivity was calculated, since the Boltzmann equation needs every phonon to be real.", "There are imaginary modes at 2 of the 6 wavevectors that were calculated. The lowest calculated mode is 17i cm⁻¹ at Z. It has 95% of its kinetic energy on Rb, and moves the atoms mostly perpendicular to c. Rb moves furthest. So the crystal would probably distort at 0 K, unless zero-point motion prevents it. Heat can make such a structure stable, which harmonic phonons can't show.", "The remaining notes are on the crystal's structure and ground state.", "The magnetic order is undecided, since the lowest states are too close to rank with confidence.", "The gap depends on the order: in r²SCAN+rVV10 and on the same k-points, another state, with opposed spins and no net moment, has a gap that is 0.15 eV wider."]}, "run_times": {"this_property": ["Our DFT code, r²SCAN+rVV10 single point, 30 runs (spin-polarised): from 14 s (12 atoms, 256 k-points) to 4.6 min (24 atoms, 128 k-points) on 16 vCPUs, summing to 89 min.", "Our DFT code, PBEsol+U single point, 2 runs (12 atoms, spin-polarised): 10 s (36 k-points) and 16 s (150 k-points) on 4 vCPUs (AMD EPYC).", "Our DFT code, PBEsol+U relaxation (12 atoms, 36 k-points, spin-polarised, 5 steps): 17 s on 4 vCPUs (AMD EPYC).", "Our DFT code, PBEsol+U single point with band energies (12 atoms, 150 k-points, bands at 42 k-points, spin-polarised): 9 s on 16 vCPUs (AMD EPYC).", "Our DFT code, PBEsol+U single point with band energies (12 atoms, 150 k-points, bands at 3 k-points, spin-polarised): 17 s on 4 vCPUs (AMD EPYC).", "Our DFT code, PBEsol+U DFPT permittivity and Born charges with their ground state (12 atoms, 54 k-points, further k-points of its own for the field's response, spin-polarised): 68 s on 16 vCPUs (AMD EPYC).", "phonopy, phonon spectrum and thermal properties from given force constants (12 atoms): 2 s on 4 vCPUs (AMD EPYC).", "phonopy, phonon density of states from given force constants (12 atoms): 1 s on 4 vCPUs (AMD EPYC).", "Together these used 24 vCPU-hours."]}}